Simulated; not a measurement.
{"formula": "Mg2Sn3O8", "space_group": "C2/m", "property": "refractive index and optical absorption", "method": {"name": "r²SCAN by independent particles, moved to HSE06's gap, without excitons, local fields, phonons or spin–orbit coupling", "program": "dft", "known_error": "In our tests on 54 crystals with direct gaps over 1.2 eV, it missed the refractive index measured below the gap by 3% on average, while Abbe numbers were about a quarter too high, and absorption near the edge was often only half the measured."}, "notes": ["The remaining notes are on the crystal's structure and ground state.", "The gap in r²SCAN is typically 20 to 30% too narrow, by our tests."], "structure": {"cell": {"a": 10.017, "b": 6.127, "c": 5.353, "beta": 100.27}, "sites": [["Mg", "4i", 0.2951, 0, 0.9226], ["Sn", "2a", 0, 0, 0], ["Sn", "4h", 0, 0.2576, 0.5], ["O", "4i", 0.1046, 0, 0.364], ["O", "4i", 0.3946, 0, 0.6333], ["O", "8j", 0.124, 0.2271, 0.8625]], "relaxed_in": "r²SCAN", "starting_structure": "a calculated one from the Materials Project"}, "values": {"refractive_index_at_long_wavelengths": 1.82, "electronic_permittivity": 3.31, "refractive_index_at_589_nm": 1.85, "refractive_index_at_589_nm_by_polarisation": {"perpendicular to the bc plane": 1.81, "along b": 1.86, "along c": 1.87}, "birefringence_at_long_wavelengths": 0.057, "birefringence_at_589_nm": 0.057, "abbe_number": 40, "onset_of_direct_absorption_at_1_per_μm_eV": 4.41, "onset_above_band_gap_eV": 0.24, "onset_of_direct_absorption_at_10_per_μm_eV": 5.34, "direct_absorption_at_589_nm_per_μm": 0, "efficiency_of_an_ideal_solar_cell_0.5_μm_thick_by_direct_absorption_percent": 0.0}, "ground_state": {"method": "r²SCAN", "program": "dft", "energy_above_hull_meV_per_atom": 90, "magnetic_order": "none"}, "notes_on_the_results": {"notes": ["Every transition is moved up by 1.03 eV, which makes the least direct gap 4.37 eV, as in HSE06. The band gap in HSE06 is 4.17 eV, and without phonons nothing is absorbed between the two.", "The transition across r²SCAN's least direct gap, at Γ, is allowed: its Kane energy 2|p|²/m is 2.47 eV, as a mean over polarisations.", "Some polarisation reaches 1 per μm at 4.37 eV, and at 4.89 eV all of them do, a spread of 0.52 eV. The first polarisation lies at 35° from a and the last at 24° from c, 89° apart.", "Up to 11 eV, the mean ε₂, smoothed, has a peak of 4.8 at 9.8 eV.", "The onsets share the error of HSE06's gap. In our tests on crystals other than halides to which it gave 4 to 6 eV, HSE06 missed 14 measured band gaps by 0.4 eV on average, nearly always too narrow, and 28 edges of absorption by as much, either way.", "The remaining notes are on the crystal's structure and ground state.", "Another structure of this formula, one from the Materials Project in space group P6_3mc, lies 24 meV per atom below the crystal."]}, "run_times": {"this_property": ["HSE06 single point with band energies (13 atoms, 36 k-points, bands at 6 k-points): 19 s on 16 vCPUs (AMD EPYC).", "r²SCAN single point with independent-particle optics, 2 runs (13 atoms, 120 k-points): 16 s (1 k-point for the optics, 21 empty bands) and 2.9 min (37 empty bands) on 4 vCPUs (AMD EPYC).", "Together these used 18 vCPU-minutes."]}}